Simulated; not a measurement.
{"material": "Al₀.₇₅Ga₀.₂₅N/Al₀.₄₃₇₅Ga₀.₅₆₂₅N on GaN(0001)", "family": "junctions of wurtzite nitrides and oxides", "design": {"substrate": "GaN", "face": "0001", "first": "Al0.75Ga0.25N", "second": "Al0.4375Ga0.5625N"}, "junction": "Al₀.₇₅Ga₀.₂₅N/Al₀.₄₃₇₅Ga₀.₅₆₂₅N on GaN(0001)", "substrate": "GaN", "face": "0001", "method": "VASP. Each layer is strained to the substrate's lattice and relaxed in r²SCAN+rVV10. Its band edges are HSE06's, plus the shift that spin–orbit coupling gives the valence edge in r²SCAN. A superlattice of the two, relaxed in r²SCAN, lines them up. An alloy's conduction edge is the centre of its lowest unfolded valley.", "check_against_measurements": {"summary": "Against ten measured wurtzite junctions, all with GaN or ZnO as one side, changes in the barrier for holes were worse than predicting none. That comes from ScAlN on GaN, which missed a second-hand value (Jin et al., 2020, as quoted by Lonergan et al., 2026) by 0.79 eV. Our DFT code gives the same barrier within 0.01, and the cause is unchecked. Scandium was left out of these rules after that was seen. The other nine missed by 0.07 on average, where their measured barriers average only 0.11 and none is over 0.25, so they miss the bar too. Of four barriers for electrons, two came out at about half the measured value, and one at over twice it. Larger barriers are unchecked, and the gaps weren't scored.", "properties": {"barrier for electrons": {"bar": "missed, with only four measured junctions against the six needed, which were 0.18 eV off on barriers that average 0.33", "least_change_taken_as_resolved": "0.35 eV"}, "barrier for holes": {"bar": "missed, with an error in a change of 0.25 eV, or 0.09 without one junction with scandium, where predicting no change has 0.17 and the bar is half of that", "least_change_taken_as_resolved": "0.35 eV"}}, "failed": {"barrier for holes, counting one junction with scandium, which was then left out of the family": "an error in a change of 0.25 eV, against a bar of 0.09 and 0.17 for predicting no change"}}, "limits": "The atoms are at rest and the interfaces abrupt. Each layer is taken as coherent and uniform, whether or not it could be grown so. This method's gaps are mostly too small, by up to about 0.3 eV in cubic III–V compounds, 0.5 in cubic II–VI ones and 0.9 in ZnO, so it can close a narrow gap that is really open. On this polar face the layers' polarisation gives them fields. The barriers are the steps at the interfaces, without those. An alloy's small cell can split its top valence bands without any strain, which lifts its valence edge. The small cell also mixes the valleys, so the conduction edge can lie 0.3 eV above the cell's lowest level, and is then uncertain by about 0.1. The line-up is the mean over two cuts of the alloy's cell, of which the first is shown.", "definition": "A barrier is the step in energy that a carrier meets in passing from the first layer into the second, as the mean of the superlattice's two interfaces. For electrons it is the second layer's conduction edge less the first's, and for holes the first layer's valence edge less the second's.", "barriers_eV": {"HSE06": {"electrons": -0.408, "holes": -0.134}, "HSE06 with spin–orbit coupling": {"electrons": -0.408, "holes": -0.133}}, "alignment_as_calculated": "of type I, with both carriers in the second layer, though its smaller barrier is near enough to zero for the method's error to change the type", "fields_along_0001_in_the_superlattices_layers_MV_per_cm": [1.5, -2.1], "first_layer": {"material": "Al0.75Ga0.25N", "cell": "one special quasirandom structure of 32 atoms", "unstrained_a_by_Vegards_law_A": 3.122, "mean_strain_in_plane_percent": 1.92, "strain_along_growth_axis_percent": -0.91, "mean_tensile_stress_in_plane_GPa": 8.8, "mean_bond_lengths_A": {"Al–N": 1.91, "Ga–N": 1.961}, "band_gap_eV": {"HSE06": 4.545, "HSE06 with spin–orbit coupling": 4.544}, "HSE06_valleys_above_conduction_edge_eV": {"Γ": [0.0], "U": [1.35, 1.35, 1.35], "K": [1.8], "M": [1.9, 1.92, 1.9]}, "r2SCAN_splitting_of_top_two_valence_bands_by_strain_and_the_cells_low_symmetry_eV": 0.31, "structure_before_relaxing": {"cell_A": [[6.364, 0.0, 0.0], [-3.182, 5.511, 0.0], [0.0, 0.0, 9.932]], "symbols": ["Al", "N", "Al", "N", "Al", "N", "Ga", "N", "Al", "N", "Ga", "N", "Al", "N", "Al", "N", "Al", "N", "Al", "N", "Al", "N", "Ga", "N", "Al", "N", "Al", "N", "Ga", "N", "Al", "N"], "positions_A": [[0.0, 1.837, 1.241], [0.0, 1.837, 3.104], [1.591, 0.919, 3.724], [1.591, 0.919, 0.621], [0.0, 1.837, 6.207], [0.0, 1.837, 8.07], [1.591, 0.919, 8.69], [1.591, 0.919, 5.587], [-1.591, 4.593, 1.241], [-1.591, 4.593, 3.104], [0.0, 3.674, 3.724], [0.0, 3.674, 0.621], [-1.591, 4.593, 6.207], [-1.591, 4.593, 8.07], [0.0, 3.674, 8.69], [0.0, 3.674, 5.587], [3.182, 1.837, 1.241], [3.182, 1.837, 3.104], [4.773, 0.919, 3.724], [4.773, 0.919, 0.621], [3.182, 1.837, 6.207], [3.182, 1.837, 8.07], [4.773, 0.919, 8.69], [4.773, 0.919, 5.587], [1.591, 4.593, 1.241], [1.591, 4.593, 3.104], [3.182, 3.674, 3.724], [3.182, 3.674, 0.621], [1.591, 4.593, 6.207], [1.591, 4.593, 8.07], [3.182, 3.674, 8.69], [3.182, 3.674, 5.587]]}, "structure_after_relaxing": {"cell_A": [[6.364, 0.0, 0.0], [-3.182, 5.511, 0.0], [0.0, 0.0, 9.955]], "symbols": ["Al", "N", "Al", "N", "Al", "N", "Ga", "N", "Al", "N", "Ga", "N", "Al", "N", "Al", "N", "Al", "N", "Al", "N", "Al", "N", "Ga", "N", "Al", "N", "Al", "N", "Ga", "N", "Al", "N"], "positions_A": [[0.001, 1.839, 1.231], [0.003, 1.797, 3.124], [1.591, 0.916, 3.706], [1.594, 0.921, 0.696], [0.0, 1.833, 6.184], [-0.001, 1.875, 8.082], [1.593, 0.921, 8.687], [1.591, 0.914, 5.62], [-1.593, 4.59, 1.22], [-1.627, 4.614, 3.115], [-0.002, 3.675, 3.7], [-0.003, 3.672, 0.652], [-1.596, 4.593, 6.197], [-1.594, 4.553, 8.104], [-0.006, 3.672, 8.695], [-0.035, 3.657, 5.651], [3.18, 1.842, 1.242], [3.179, 1.838, 3.145], [4.773, 0.919, 3.694], [4.77, 0.923, 0.706], [3.183, 1.839, 6.17], [3.182, 1.88, 8.071], [4.77, 0.928, 8.699], [4.774, 0.955, 5.598], [1.593, 4.588, 1.216], [1.626, 4.609, 3.118], [3.184, 3.674, 3.698], [3.185, 3.668, 0.65], [1.598, 4.593, 6.197], [1.593, 4.555, 8.16], [3.187, 3.671, 8.699], [3.219, 3.657, 5.595]]}}, "second_layer": {"material": "Al0.4375Ga0.5625N", "cell": "one special quasirandom structure of 32 atoms", "unstrained_a_by_Vegards_law_A": 3.147, "mean_strain_in_plane_percent": 1.11, "strain_along_growth_axis_percent": -0.41, "mean_tensile_stress_in_plane_GPa": 5.3, "mean_bond_lengths_A": {"Al–N": 1.905, "Ga–N": 1.956}, "band_gap_eV": {"HSE06": 4.002, "HSE06 with spin–orbit coupling": 4.003}, "HSE06_valleys_above_conduction_edge_eV": {"Γ": [0.0], "U": [1.68, 1.68, 1.68], "M": [2.38, 2.34, 2.36], "K": [2.34]}, "r2SCAN_splitting_of_top_two_valence_bands_by_strain_and_the_cells_low_symmetry_eV": 0.102, "structure_before_relaxing": {"cell_A": [[6.364, 0.0, 0.0], [-3.182, 5.511, 0.0], [0.0, 0.0, 10.111]], "symbols": ["Al", "N", "Al", "N", "Ga", "N", "Ga", "N", "Al", "N", "Al", "N", "Ga", "N", "Ga", "N", "Ga", "N", "Ga", "N", "Al", "N", "Ga", "N", "Ga", "N", "Al", "N", "Ga", "N", "Al", "N"], "positions_A": [[0.0, 1.837, 1.264], [0.0, 1.837, 3.16], [1.591, 0.919, 3.792], [1.591, 0.919, 0.632], [0.0, 1.837, 6.319], [0.0, 1.837, 8.215], [1.591, 0.919, 8.847], [1.591, 0.919, 5.687], [-1.591, 4.593, 1.264], [-1.591, 4.593, 3.16], [0.0, 3.674, 3.792], [0.0, 3.674, 0.632], [-1.591, 4.593, 6.319], [-1.591, 4.593, 8.215], [0.0, 3.674, 8.847], [0.0, 3.674, 5.687], [3.182, 1.837, 1.264], [3.182, 1.837, 3.16], [4.773, 0.919, 3.792], [4.773, 0.919, 0.632], [3.182, 1.837, 6.319], [3.182, 1.837, 8.215], [4.773, 0.919, 8.847], [4.773, 0.919, 5.687], [1.591, 4.593, 1.264], [1.591, 4.593, 3.16], [3.182, 3.674, 3.792], [3.182, 3.674, 0.632], [1.591, 4.593, 6.319], [1.591, 4.593, 8.215], [3.182, 3.674, 8.847], [3.182, 3.674, 5.687]]}, "structure_after_relaxing": {"cell_A": [[6.364, 0.0, 0.0], [-3.182, 5.511, 0.0], [0.0, 0.0, 10.137]], "symbols": ["Al", "N", "Al", "N", "Ga", "N", "Ga", "N", "Al", "N", "Al", "N", "Ga", "N", "Ga", "N", "Ga", "N", "Ga", "N", "Al", "N", "Ga", "N", "Ga", "N", "Al", "N", "Ga", "N", "Al", "N"], "positions_A": [[0.004, 1.837, 1.272], [0.036, 1.854, 3.171], [1.59, 0.916, 3.771], [1.558, 0.897, 0.693], [0.008, 1.84, 6.3], [0.004, 1.841, 8.246], [1.594, 0.918, 8.867], [1.627, 0.935, 5.672], [-1.596, 4.592, 1.271], [-1.597, 4.593, 3.182], [-0.005, 3.673, 3.758], [-0.037, 3.655, 0.704], [-1.592, 4.592, 6.301], [-1.624, 4.574, 8.258], [-0.006, 3.675, 8.879], [-0.002, 3.676, 5.651], [3.18, 1.845, 1.264], [3.147, 1.861, 3.213], [4.774, 0.922, 3.787], [4.807, 0.941, 0.676], [3.174, 1.842, 6.308], [3.175, 1.878, 8.216], [4.767, 0.924, 8.853], [4.738, 0.937, 5.739], [1.601, 4.588, 1.263], [1.597, 4.553, 3.218], [3.188, 3.675, 3.786], [3.222, 3.694, 0.616], [1.592, 4.583, 6.311], [1.621, 4.569, 8.273], [3.185, 3.67, 8.855], [3.184, 3.634, 5.678]]}}, "superlattice_before_relaxing": {"cell_A": [[6.364, 0.0, 0.0], [-3.182, 5.511, 0.0], [0.0, 0.0, 30.137]], "symbols": ["Al", "N", "Al", "N", "Al", "N", "Ga", "N", "Al", "N", "Ga", "N", "Al", "N", "Al", "N", "Al", "N", "Al", "N", "Al", "N", "Ga", "N", "Al", "N", "Al", "N", "Ga", "N", "Al", "N", "Al", "N", "Al", "N", "Al", "N", "Ga", "N", "Al", "N", "Al", "N", "Al", "N", "Al", "N", "Al", "N", "Al", "N", "Ga", "N", "Ga", "N", "Al", "N", "Al", "N", "Ga", "N", "Ga", "N", "Ga", "N", "Ga", "N", "Al", "N", "Ga", "N", "Ga", "N", "Al", "N", "Ga", "N", "Al", "N", "Al", "N", "Al", "N", "Al", "N", "Al", "N", "Ga", "N", "Ga", "N", "Ga", "N", "Al", "N"], "positions_A": [[0.001, 1.839, 1.231], [0.003, 1.797, 3.124], [1.591, 0.916, 3.706], [1.594, 0.921, 0.696], [0.0, 1.833, 6.184], [-0.001, 1.875, 8.082], [1.593, 0.921, 8.687], [1.591, 0.914, 5.62], [-1.593, 4.59, 1.22], [-1.627, 4.614, 3.115], [-0.002, 3.675, 3.7], [-0.003, 3.672, 0.652], [-1.596, 4.593, 6.197], [-1.594, 4.553, 8.104], [-0.006, 3.672, 8.695], [-0.035, 3.657, 5.651], [3.18, 1.842, 1.242], [3.179, 1.838, 3.145], [4.773, 0.919, 3.694], [4.77, 0.923, 0.706], [3.183, 1.839, 6.17], [3.182, 1.88, 8.071], [4.77, 0.928, 8.699], [4.774, 0.955, 5.598], [1.593, 4.588, 1.216], [1.626, 4.609, 3.118], [3.184, 3.674, 3.698], [3.185, 3.668, 0.65], [1.598, 4.593, 6.197], [1.593, 4.555, 8.16], [3.187, 3.671, 8.699], [3.219, 3.657, 5.595], [0.001, 1.839, 11.186], [0.003, 1.797, 13.079], [1.591, 0.916, 13.661], [1.594, 0.921, 10.651], [-1.593, 4.59, 11.175], [-1.627, 4.614, 13.07], [-0.002, 3.675, 13.655], [-0.003, 3.672, 10.607], [3.18, 1.842, 11.197], [3.179, 1.838, 13.1], [4.773, 0.919, 13.649], [4.77, 0.923, 10.661], [1.593, 4.588, 11.17], [1.626, 4.609, 13.072], [3.184, 3.674, 13.653], [3.185, 3.668, 10.605], [0.004, 1.837, 16.204], [0.036, 1.854, 18.103], [1.59, 0.916, 18.703], [1.558, 0.897, 15.625], [0.008, 1.84, 21.232], [0.004, 1.841, 23.178], [1.594, 0.918, 23.799], [1.627, 0.935, 20.604], [-1.596, 4.592, 16.203], [-1.597, 4.593, 18.114], [-0.005, 3.673, 18.69], [-0.037, 3.655, 15.636], [-1.592, 4.592, 21.233], [-1.624, 4.574, 23.19], [-0.006, 3.675, 23.811], [-0.002, 3.676, 20.583], [3.18, 1.845, 16.197], [3.147, 1.861, 18.145], [4.774, 0.922, 18.719], [4.807, 0.941, 15.608], [3.174, 1.842, 21.24], [3.175, 1.878, 23.149], [4.767, 0.924, 23.785], [4.738, 0.937, 20.671], [1.601, 4.588, 16.195], [1.597, 4.553, 18.15], [3.188, 3.675, 18.718], [3.222, 3.694, 15.548], [1.592, 4.583, 21.243], [1.621, 4.569, 23.206], [3.185, 3.67, 23.787], [3.184, 3.634, 20.61], [0.004, 1.837, 26.341], [0.036, 1.854, 28.24], [1.59, 0.916, 28.839], [1.558, 0.897, 25.761], [-1.596, 4.592, 26.34], [-1.597, 4.593, 28.251], [-0.005, 3.673, 28.826], [-0.037, 3.655, 25.772], [3.18, 1.845, 26.333], [3.147, 1.861, 28.281], [4.774, 0.922, 28.855], [4.807, 0.941, 25.745], [1.601, 4.588, 26.331], [1.597, 4.553, 28.286], [3.188, 3.675, 28.854], [3.222, 3.694, 25.684]]}, "superlattice_after_relaxing": {"cell_A": [[6.364, 0.0, 0.0], [-3.182, 5.511, 0.0], [0.0, 0.0, 30.137]], "symbols": ["Al", "N", "Al", "N", "Al", "N", "Ga", "N", "Al", "N", "Ga", "N", "Al", "N", "Al", "N", "Al", "N", "Al", "N", "Al", "N", "Ga", "N", "Al", "N", "Al", "N", "Ga", "N", "Al", "N", "Al", "N", "Al", "N", "Al", "N", "Ga", "N", "Al", "N", "Al", "N", "Al", "N", "Al", "N", "Al", "N", "Al", "N", "Ga", "N", "Ga", "N", "Al", "N", "Al", "N", "Ga", "N", "Ga", "N", "Ga", "N", "Ga", "N", "Al", "N", "Ga", "N", "Ga", "N", "Al", "N", "Ga", "N", "Al", "N", "Al", "N", "Al", "N", "Al", "N", "Al", "N", "Ga", "N", "Ga", "N", "Ga", "N", "Al", "N"], "positions_A": [[0.008, 1.836, 1.206], [0.006, 1.796, 3.101], [1.592, 0.917, 3.694], [1.591, 0.918, 0.62], [0.0, 1.833, 6.179], [-0.001, 1.875, 8.077], [1.593, 0.921, 8.693], [1.591, 0.914, 5.606], [-1.593, 4.597, 1.196], [-1.626, 4.617, 3.091], [-0.004, 3.675, 3.687], [-0.002, 3.673, 0.63], [-1.597, 4.593, 6.192], [-1.595, 4.553, 8.1], [-0.007, 3.672, 8.699], [-0.036, 3.656, 5.639], [3.175, 1.838, 1.21], [3.177, 1.836, 3.117], [4.773, 0.92, 3.679], [4.773, 0.921, 0.686], [3.182, 1.84, 6.165], [3.181, 1.88, 8.066], [4.769, 0.927, 8.703], [4.774, 0.956, 5.584], [1.593, 4.588, 1.205], [1.626, 4.61, 3.102], [3.185, 3.674, 3.681], [3.185, 3.673, 0.633], [1.598, 4.593, 6.192], [1.593, 4.554, 8.156], [3.186, 3.67, 8.703], [3.219, 3.657, 5.58], [0.0, 1.84, 11.196], [0.001, 1.799, 13.089], [1.587, 0.914, 13.676], [1.593, 0.921, 10.656], [-1.594, 4.589, 11.184], [-1.626, 4.612, 13.078], [-0.006, 3.674, 13.685], [-0.004, 3.671, 10.61], [3.179, 1.841, 11.212], [3.178, 1.837, 13.116], [4.775, 0.919, 13.668], [4.769, 0.923, 10.666], [1.591, 4.587, 11.184], [1.623, 4.608, 13.087], [3.185, 3.676, 13.671], [3.183, 3.667, 10.61], [0.005, 1.83, 16.191], [0.036, 1.851, 18.099], [1.591, 0.916, 18.701], [1.554, 0.894, 15.584], [0.009, 1.84, 21.233], [0.005, 1.841, 23.188], [1.594, 0.917, 23.808], [1.628, 0.936, 20.608], [-1.597, 4.598, 16.2], [-1.596, 4.596, 18.115], [-0.005, 3.672, 18.684], [-0.037, 3.655, 15.646], [-1.592, 4.592, 21.232], [-1.624, 4.574, 23.198], [-0.006, 3.676, 23.817], [-0.002, 3.675, 20.585], [3.179, 1.838, 16.177], [3.147, 1.858, 18.138], [4.774, 0.923, 18.717], [4.81, 0.938, 15.57], [3.174, 1.842, 21.241], [3.175, 1.879, 23.159], [4.768, 0.924, 23.791], [4.738, 0.938, 20.678], [1.599, 4.594, 16.192], [1.597, 4.555, 18.153], [3.189, 3.674, 18.709], [3.221, 3.697, 15.565], [1.593, 4.582, 21.243], [1.622, 4.569, 23.216], [3.186, 3.671, 23.794], [3.185, 3.633, 20.611], [0.005, 1.84, 26.354], [0.038, 1.859, 28.257], [1.588, 0.916, 28.854], [1.558, 0.897, 25.78], [-1.595, 4.591, 26.354], [-1.594, 4.592, 28.272], [-0.004, 3.672, 28.858], [-0.037, 3.656, 25.786], [3.181, 1.846, 26.347], [3.148, 1.862, 28.306], [4.778, 0.923, 28.868], [4.808, 0.941, 25.761], [1.599, 4.587, 26.343], [1.595, 4.551, 28.307], [3.188, 3.677, 28.873], [3.223, 3.695, 25.7]]}, "run_times": ["r²SCAN+rVV10 relaxation of a strained layer in VASP, 2 runs (32 atoms): 1,260 to 1,405 s each on 16 vCPUs (AMD EPYC, Intel Xeon).", "r²SCAN and HSE06 levels of a strained layer in VASP, 2 runs (32 atoms): 1,510 to 2,213 s each on 16 vCPUs (AMD EPYC).", "r²SCAN levels of a strained layer, without and with spin–orbit coupling, in VASP, 2 runs (32 atoms): 656 to 894 s each on 16 vCPUs (AMD EPYC, Intel Xeon).", "r²SCAN relaxation of the superlattice in VASP, 2 runs (96 atoms): 1,651 to 2,168 s each on 60 vCPUs (Intel Xeon)."]}